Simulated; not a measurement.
{"formula": "FeTe2O5", "space_group": "Pna2_1", "property": "band gap", "method": {"name": "HSE06, without phonons or spin–orbit coupling, but for the values that name the coupling", "program": "dft", "known_error": "In our tests on 44 magnetic insulators of 3d metals, HSE06 missed the measured gap, mostly an edge of absorption, by 0.7 eV on average, and was usually too wide."}, "notes": ["That is with the moments along c, and is only an estimate, since a magnet's band edges may be other states in the two methods.", "Coordinates of k are in the reciprocal axes of the conventional cell.", "The remaining notes are on the crystal's structure and ground state.", "r²SCAN+U can choose the wrong magnetic order, or give one to a crystal that really has none.", "With a U, an order of the d orbitals can distort a crystal far more than it really does."], "values": {"band_gap_eV": 2.28, "gap_type": "direct", "valence_top_at": "Γ", "conduction_bottom_at": "Γ", "least_direct_gap_eV": 2.28, "band_gap_with_spin_orbit_eV": 2.23, "sizes_of_the_largest_moments_within_atomic_spheres_μB": {"Fe": 3.48}}, "structure": {"cell": {"a": 6.105, "b": 10.836, "c": 7.277}, "sites": [["Fe", "4a", 0.2485, 0.1936, 0], ["Te", "4a", 0.0116, 0.4059, 0.363], ["Te", "4a", 0.0143, 0.9046, 0.1297], ["O", "4a", 0.0533, 0.3199, 0.1428], ["O", "4a", 0.0536, 0.8181, 0.3475], ["O", "4a", 0.1792, 0.545, 0.3065], ["O", "4a", 0.1861, 0.0422, 0.1897], ["O", "4a", 0.2488, 0.815, 0.9935]], "relaxed_in": "r²SCAN+U (U = 2.5 eV on Fe)", "starting_structure": "a calculated one from the Alexandria database"}, "ground_state": {"method": "r²SCAN+U", "program": "dft", "energy_above_hull_meV_per_atom": 23, "band_gap_eV": 1.86, "band_gap_with_spin_orbit_eV": 1.81, "magnetic_order": "antiferromagnetic"}, "notes_on_the_results": {"notes": ["The valence bands are as high at the zone-boundary point k = (0, 0, 0.5), to within 0.01 eV.", "The gap with spin–orbit coupling is HSE06's, less the 0.05 eV that the coupling takes from the gap in r²SCAN+U on this structure.", "The remaining notes are on the crystal's structure and ground state.", "The crystal's relaxation began in space group Pbcn with 32 atoms in the primitive cell, and didn't keep that symmetry."]}, "run_times": {"this_property": ["HSE06 single point with band energies, 2 runs (32 atoms, 18 k-points, bands at 7 k-points, spin-polarised): 2.1 min each on 32 vCPUs (AMD EPYC).", "PBEsol+U single point, 2 runs (32 atoms, 8 k-points, spin-polarised): 23 to 38 s each on 4 vCPUs (AMD EPYC).", "PBEsol+U search for the lowest filling of the orbitals (32 atoms, 8 k-points, spin-polarised, light settings): 4.3 min on 4 vCPUs (AMD EPYC).", "Together these used 2.6 vCPU-hours."]}}